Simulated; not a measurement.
{"formula": "Lu3BiSe2", "space_group": "P-3m1", "property": "band gap", "method": {"name": "HSE06, without phonons or spin–orbit coupling, but for the values that name the coupling", "program": "dft", "known_error": "In our tests HSE06 closed several narrow gaps, of up to 0.3 eV, and an optical one of 0.75 eV. A zero can also be false where the real crystal has a lower symmetry."}, "notes": ["The calculation keeps the crystal's symmetry, so it could miss a gap that needs orbitals or charges to order, or atoms to pair."], "values": {"band_gap_eV": 0.0, "band_gap_with_spin_orbit_eV": 0.0}, "structure": {"cell": {"a": 4.131, "c": 9.928}, "sites": [["Lu", "1a", 0, 0, 0], ["Lu", "2d", "1/3", "2/3", 0.3106], ["Bi", "1b", 0, 0, 0.5], ["Se", "2d", "1/3", "2/3", 0.8441]], "relaxed_in": "r²SCAN", "starting_structure": "a calculated one from the Open Quantum Materials Database"}, "ground_state": {"method": "r²SCAN", "program": "dft", "energy_above_hull_meV_per_atom": 55, "band_gap_eV": 0.0, "band_gap_with_spin_orbit_eV": 0.0, "magnetic_order": "none"}, "notes_on_the_results": {"notes": ["When HSE06 is made self-consistent with spin–orbit coupling, there is still no gap."]}, "run_times": {"this_property": ["HSE06 single point with band energies (6 atoms, 144 k-points, bands at 7 k-points): 66 s on 16 vCPUs (Intel Xeon).", "r²SCAN+SOC single point with band energies (6 atoms, 243 k-points, with a search for the band edges over many further k-points): 14 s on 16 vCPUs (Intel Xeon).", "HSE06+SOC single point with band energies (6 atoms, 144 k-points, bands at 2 k-points): 3.5 min on 32 vCPUs (Intel Xeon).", "Together these used 2.2 vCPU-hours."]}}